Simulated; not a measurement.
{"formula": "Ca3Sb2Te2S4", "space_group": "R-3m", "property": "one free layer's structure and bands, and the energy to peel it off the crystal", "method": {"name": "r²SCAN+rVV10, with HSE06 for the gap that is marked so", "program": "dft", "known_error": "In our tests its exfoliation energies lay within the wide scatter of measurements for three crystals and 35% under the one measurement for a fourth, the gaps of 11 monolayers were on average a fifth narrower than tunnelling spectra give on a substrate (which itself narrows them), and the ionisation energies of three dichalcogenides were within 0.15 eV of the usual values on a substrate, so that with the narrow gaps their affinities came out 0.4 to 0.6 eV too large, while wide-gap BN's ionisation energy was 1.5 eV too small. Those tests were all without HSE06."}, "notes": ["The layer's other figures leave out spin–orbit coupling.", "The shortest contact between the crystal's layers is Te–Te.", "The layer was relaxed with about 14 Å of vacuum between its images, keeping its symmetry, and wasn't tested for distortions or unstable vibrations. Its cell is converged to about 0.3% by its stress, with any steps made between relaxations in fixed cells.", "The space group and the ground state are the bulk crystal's, as are the sizes of the errors in the later notes, though their warnings about the method hold for the layer too.", "The remaining notes are on the crystal's structure and ground state.", "The gap in r²SCAN+rVV10 is typically 20 to 30% too narrow, by our tests.", "With spin–orbit coupling a gap in r²SCAN+rVV10 is usually too narrow, so it needn't be nearer the real one than the gap without."], "caution": "Some of these results are doubtful; see the notes after them.", "structure": {"free_layer": {"layer_group_in_its_standard_setting": "p-3m1", "cell": {"a": 4.083, "b": 4.083, "gamma": 120.0}, "columns": ["element", "x", "y", "height_Å"], "atoms": [["Ca", 0.3333, 0.6667, -3.236], ["Ca", 0.0, 0.0, 0.0], ["Ca", 0.6667, 0.3333, 3.236], ["Sb", 0.6667, 0.3333, -6.61], ["Sb", 0.3333, 0.6667, 6.61], ["Te", 0.3333, 0.6667, -8.371], ["Te", 0.6667, 0.3333, 8.371], ["S", 0.0, 0.0, -4.824], ["S", 0.6667, 0.3333, -1.619], ["S", 0.3333, 0.6667, 1.619], ["S", 0.0, 0.0, 4.824]], "relaxed_in": "r²SCAN+rVV10"}, "bulk_crystal": {"cell": {"a": 4.083, "c": 60.004}, "sites": [["Ca", "3a", 0, 0, 0], ["Ca", "6c", 0, 0, 0.2794], ["Sb", "6c", 0, 0, 0.4433], ["Te", "6c", 0, 0, 0.1939], ["S", "6c", 0, 0, 0.0804], ["S", "6c", 0, 0, 0.3603]], "relaxed_in": "r²SCAN+rVV10", "starting_structure": "a calculated one, made by putting other elements into a structure from the Materials Project or the Crystallography Open Database and relaxing it with the learned potential PET-OMat"}}, "values": {"exfoliation_energy_meV_per_Å2": 19.2, "exfoliation_energy_meV_per_atom": 25, "layer_band_gap_eV": 1.7, "layer_gap_is_direct": false, "layer_least_direct_gap_eV": 1.9, "layer_valence_top_at": "a point 0.2 of the way from Γ to K", "layer_conduction_bottom_at": "Γ", "layer_band_gap_hse06_eV": 1.96, "layer_band_gap_with_spin_orbit_eV": 1.37, "layer_ionisation_energy_eV": 5.22, "layer_electron_affinity_eV": 3.53, "layer_magnetic_order": "none", "layer_thickness_between_outermost_nuclei_Å": 16.74, "layer_strain_when_freed_percent": 0.0, "layer_spacing_in_the_crystal_Å": 20.0, "shortest_contact_between_layers_Å": 4.03}, "ground_state": {"method": "r²SCAN+rVV10", "program": "dft", "energy_above_hull_meV_per_atom": 31, "magnetic_order": "none"}, "notes_on_the_results": {"notes": ["Where the edges lie is less sure than the gap, since other valleys may come close.", "In HSE06, by the DFT code, at the same positions and without spin–orbit coupling, the layer's gap is 1.96 eV, indirect by 0.23 eV. The crystal's gap in HSE06 is 1.54 eV.", "In the DFT code's r²SCAN+rVV10, the layer's gap is 1.37 eV with spin–orbit coupling and 1.70 eV without.", "The remaining notes are on the crystal's structure and ground state.", "The crystal's relaxation moved far from the starting structure."]}, "run_times": {"this_property": ["r²SCAN+rVV10 single point, 7 runs (11 atoms): from 8 s (36 k-points, cell with vacuum) to 15 s (72 k-points) on 4 vCPUs (AMD EPYC), summing to 73 s.", "r²SCAN+rVV10 single point (11 atoms, 72 k-points): 11 s on 16 vCPUs (AMD EPYC).", "r²SCAN+rVV10 relaxation in a fixed cell, 2 runs (11 atoms, 36 k-points, cell with vacuum): 7 s (5 steps) and 8 s (6 steps) on 16 vCPUs (AMD EPYC).", "r²SCAN+rVV10 single point with band energies, 2 runs (11 atoms, 36 k-points, bands at 27 k-points, cell with vacuum): 9 to 10 s each on 16 vCPUs (AMD EPYC).", "r²SCAN+rVV10 single point with band energies, 2 runs (11 atoms, 36 k-points, bands at 14 k-points, cell with vacuum): 9 to 13 s each on 4 vCPUs (AMD EPYC).", "HSE06 single point with band energies (11 atoms, 36 k-points, bands at 2 k-points, cell with vacuum): 28 s on 16 vCPUs (AMD EPYC).", "HSE06 single point (11 atoms, 64 k-points): 13 s on 16 vCPUs (AMD EPYC).", "r²SCAN+rVV10+SOC single point with band energies, 2 runs (11 atoms, 25 k-points, cell with vacuum): 13 s (bands at 11 k-points) and 14 s (with a search for the band edges over many further k-points) on 16 vCPUs (AMD EPYC).", "Together these used 36 vCPU-minutes."]}}